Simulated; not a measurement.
{"formula": "In3PO4", "space_group": "P6_3", "property": "point defect", "of": {"defect": "interstitial H"}, "method": {"name": "r²SCAN supercell at one k-point, searched from several starting structures in PBEsol, corrected for its size, and set against HSE06's band edges", "program": "VASP 6.6.1, with our DFT code for the band edges and the permittivity, and pydefect 0.10.1 for the correction", "known_error": "Hydrogen's levels were 0.07 eV from measured ones on average in eight semiconductors; formation energies were 0.5 eV off for Schottky and Frenkel pairs, nearly all in halides, and a like calculation of neutral oxygen vacancies was 0.8 eV off."}, "notes": ["Charges from +1 to −1 were calculated, in a supercell of 48 atoms whose images lie 9.6 Å apart. There, at one mean-value k-point, away from Γ, VASP relaxed 13 defect structures with PBEsol, and then, with r²SCAN, the best at each charge that the defect held. A relaxation stops, often at its first step in the second functional, once it is predicted to gain under 4 meV more in the first or 8 meV in the second, and that gain is counted. One that runs out of steps may have up to 50 meV left. The size correction (after Kumagai and Oba) uses a static permittivity of 19.4 to 19.8 by axis.", "H₂ is taken as no richer than at 1000 K and 1 bar, and all else is at 0 K. Steam and hydrogen's other gaseous compounds are counted only as solids at 0 K, so in a crystal that hydrogen reduces easily the true formation energy is higher.", "Only its likeliest places were calculated, so a lower one may have been missed. Only the nearest neighbours are listed, so longer bonds may be left out.", "The remaining notes are on the crystal's structure and ground state.", "The gap of an oxide of Zn, Cd, In or tetravalent Sn in r²SCAN is often half the real one."], "structure": {"cell": {"a": 8.324, "c": 4.835}, "sites": [["In", "6c", 0.0871, 0.351, 0], ["P", "2b", "1/3", "2/3", 0.5107], ["O", "2b", "1/3", "2/3", 0.1896], ["O", "6c", 0.1319, 0.5513, 0.6177]], "relaxed_in": "r²SCAN", "starting_structure": "a calculated one, made by putting other elements into a structure from the Materials Project or the Crystallography Open Database and relaxing it with the learned potential PET-OMat"}, "values": {"host_band_gap_eV": 1.18, "stable_charges": [1, -1], "transition_levels": [{"charges": "+1/-1", "above_valence_band_eV": 0.52, "below_conduction_band_eV": 0.66}], "formation_energy_with_fermi_level_at_valence_band_top_eV": {"+1": 1.04, "0": 1.68, "-1": 2.08}, "formation_energy_with_fermi_level_in_mid_gap_eV": 1.49, "growth_for_these_energies": {"favours_the_defect": "most", "chemical_potentials_from_elements_at_0_K_eV": {"H": -0.71}, "in_equilibrium_with": ["H₂ gas at 1000 K and 1 bar"]}, "capture_of_a_carrier": {"charge_before": 0, "captures": "hole", "zero_phonon_line_eV": 0.64, "relaxation_energy_eV": 0.72, "mean_phonon_energy_meV": null, "huang_rhys_factor": null, "classical_barrier_to_nonradiative_capture_eV": null, "emission_peak_if_radiative_eV": null, "emission_width_at_300_K_eV": null}}, "ground_state": {"method": "r²SCAN", "program": "our DFT code", "energy_above_hull_meV_per_atom": 51, "magnetic_order": "none"}, "notes_on_the_results": {"notes": ["Aligned by the mean electrostatic potential, HSE06's valence-band top lies 0.13 eV below r²SCAN's, and its conduction-band bottom 0.12 eV above r²SCAN's, whose gap is 0.93 eV with the supercell's settings. Unless it is said below, a deep level stays put while those edges move, so its depth changes by that edge's shift.", "The level (+1/−1) takes more than one electron at once (negative U), and there the charge 0 lies 0.12 eV higher.", "At a charge of +1, it has 1 O at 1.01 Å, and one In atom has moved 1.9 Å away from it. At a charge of −1, it has 2 In at 1.90 to 2.01 Å.", "At a charge of 0 the defect can capture a hole from the valence-band top, which frees 0.64 eV. The atoms then rearrange, by 23.5 amu^½ Å in mass-weighted distance, and give 0.72 eV to phonons, which is more than that, so it gives off no light. Of that relaxation, 0.22 eV is the correction for the cell's size, mostly for the ions' polarisation beyond it. The motion and its forces are only those within the cell. An atom moves by 1.5 Å or more, so that distance is too long if a like site lies nearer. By the forces that set off that motion, the phonons' mean energy is 23 meV, and so the Huang–Rhys factor is 31. The two states' parabolas cross 0.00 eV up, which is the classical barrier to capture without light. Any error in HSE06's gap passes into these energies. This capture is at the level (+1/0), 0.64 eV above the valence-band top and 0.54 eV below the conduction-band bottom. That isn't among the levels above, since the state at a charge of 0 misses being stable by 0.12 eV where it comes nearest. In that state, with one unpaired electron and 53% of the atoms' spin on three In, it has 2 In at 1.81 to 2.17 Å, and one In atom has moved 0.7 Å away from it. One pair of parabolas doesn't describe so long a move, so the phonons' energy, the Huang–Rhys factor and the barrier can't be trusted. In our tests in GaN, this method's emission peaks were 0.15 to 0.9 eV too low."]}, "run_times": {"this_property": ["Our DFT code, r²SCAN single point (16 atoms, 45 k-points): 10 s on 4 vCPUs (Intel Xeon).", "Our DFT code, HSE06 single point with band energies (16 atoms, 96 k-points, bands at 4 k-points): 3.0 min on 16 vCPUs (AMD EPYC).", "Our DFT code, r²SCAN single point with band energies (16 atoms, 96 k-points, bands at 4 k-points): 21 s on 4 vCPUs (AMD EPYC).", "Our DFT code, r²SCAN DFPT Γ-point phonons, permittivity and Born charges with their ground state (16 atoms, 96 k-points, further k-points of its own for the field's response): 85 s on 16 vCPUs (AMD EPYC).", "pydefect, finite-size charge corrections, 15 runs: 2 to 3 s each on 4 vCPUs, summing to 32 s.", "Its runs, timed or not, include those on the perfect crystal, and any on an element, but not those behind its hull of competing phases."]}}